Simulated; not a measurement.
{"formula": "EuHPO4", "space_group": "P2_1/c", "property": "relaxed structure and formation energy", "method": {"name": "r²SCAN", "program": "dft", "known_error": "On oxides and halides in our tests, it missed measured formation enthalpies by 0.07 eV per atom and volumes by 1% on average. Its competing phases and elements may have used any of our builds. Put on one zero, their energies agreed within 0.13 meV per atom in nine of ten, but about one magnetic run in fifty ended in another state."}, "notes": ["The hull is built from a list of measured and predicted phases of these elements, in the same method. Most of those were relaxed by a learned potential and then loosely by DFT, which in a few left the potential's cell as it was.", "A label such as O1 counts that element's sites, in the structure's order.", "r²SCAN can make the volume of a compound of divalent Eu 5% too small.", "r²SCAN can choose the wrong magnetic order, or give one to a crystal that really has none."], "caution": "Some of these results are doubtful; see the notes after them.", "values": {"formation_energy_eV_per_atom": -2.535, "energy_above_hull_meV_per_atom": 36, "cohesive_energy_eV_per_atom": 5.29, "band_gap_eV": 0.78, "gap_is_direct": true, "least_direct_gap_eV": 0.78, "density_g_per_cm3": 4.87, "volume_Å3_per_atom": 12.08, "magnetic_order": "ferromagnetic", "kind_of_order_is_decided_in_this_method": false, "net_moment_μB_per_formula_unit": 7.0, "dimensions_of_bonding": 3, "is_polar": false, "nearest_neighbours_Å": {"H–O": 0.98, "P–O": 1.52, "Eu–O": 2.49}, "neighbours": {"Eu": "9 O at 2.49 to 2.85 Å", "H": "1 O at 0.98 Å, facing 1 O at 2.15 Å (O–H···O 123°)", "P": "4 O (2 at 1.52, 1 at 1.53 and 1 at 1.62 Å)", "O1 and O2": "1 P at 1.52 to 1.53 Å and 3 Eu at 2.55 to 2.78 Å", "O3": "1 P at 1.52 Å and 2 Eu at 2.49 and 2.85 Å", "O4": "1 H at 0.98 Å, 1 P at 1.62 Å and 1 Eu at 2.69 Å"}, "shortest_distances_of_other_pairs_Å": {"Eu–Eu": 3.46}, "lowest_mixture_of_other_formulas": [{"formula": "Eu5(PO4)4", "space_group": "P-1", "share_of_atoms": 0.51, "formation_energy_eV_per_atom": -3.07, "structure_is_by_analogy": true}, {"formula": "Eu2P3O10", "space_group": "Cm", "share_of_atoms": 0.306, "formation_energy_eV_per_atom": -2.863, "structure_is_by_analogy": true}, {"formula": "H2O", "space_group": "Cmc2_1", "share_of_atoms": 0.122, "formation_energy_eV_per_atom": -1.045, "structure_is_from": "the Materials Project"}, {"formula": "H2", "share_of_atoms": 0.061}], "energy_above_that_mixture_meV_per_atom": 36}, "structure": {"cell": {"a": 7.153, "b": 6.929, "c": 7.018, "beta": 103.6}, "sites": [["Eu", "4e", 0.1539, 0.1371, 0.1756], ["H", "4e", 0.4675, 0.7076, 0.8748], ["P", "4e", 0.2576, 0.596, 0.1881], ["O", "4e", 0.1122, 0.741, 0.633], ["O", "4e", 0.2027, 0.0324, 0.8431], ["O", "4e", 0.2876, 0.0248, 0.5172], ["O", "4e", 0.4659, 0.6918, 0.2774]], "relaxed_in": "r²SCAN", "before_relaxation": {"source": "a calculated one from the Open Quantum Materials Database", "space_group": "P2_1/c", "cell": {"a": 6.997, "b": 6.782, "c": 6.749, "beta": 103.7}, "sites": [["Eu", "4e", 0.1528, 0.1398, 0.1724], ["H", "4e", 0.4702, 0.6923, 0.8817], ["P", "4e", 0.2587, 0.6006, 0.1869], ["O", "4e", 0.1055, 0.7347, 0.6312], ["O", "4e", 0.2034, 0.0365, 0.8448], ["O", "4e", 0.2909, 0.0193, 0.506], ["O", "4e", 0.4714, 0.7009, 0.2814]]}}, "notes_on_the_results": {"notes": ["DFT reaches this structure both by itself and after a learned potential has taken the relaxation's first steps. No distortion of lower symmetry was looked for, except any that an order of spins or orbitals brings, so the crystal may be unstable against one.", "Through its 9 O, Eu shares faces with 3 Eu, edges with 2 Eu and 2 P, and corners with 5 P. Through its 4 O, P shares edges with 2 Eu, and corners with 5 Eu.", "The formation energy is relative to distorted bcc Eu (antiferromagnetic in r²SCAN), H₂ molecules, black P (measured enthalpies usually start from red P or else from white P, which lies higher) and O₂ molecules.", "Another structure of this formula, one built by analogy with a form of CaHPO₄, in space group P1, lies 16 meV per atom below the crystal. That structure has a formation energy of −2.551 eV per atom and 12.2 Å³ per atom, and is listed with 28 atoms in its primitive cell. On its own mesh of k-points, that structure's gap is 0.5 eV in r²SCAN (a full calculation may find another magnetic order, and a gap that differs by about 1 eV).", "Going by its formulas, the lowest mixture of competing phases holds more trivalent Eu than the crystal does. r²SCAN binds that ion too weakly, and so puts the crystal too low against that mixture.", "The magnetic order is undecided, since the lowest states are too close to rank with confidence.", "The gap depends on the order: in r²SCAN and on the same k-points, another state, with opposed spins and no net moment, has a gap that is 0.11 eV wider.", "The band gap is direct, at Γ. Both edges of the gap belong to the majority spin. The valence bands are as high at the zone-boundary point k = (0.5, 0, 0), to within 0.01 eV. r²SCAN puts europium's filled 4f states too high, so the real gap may be much wider than r²SCAN's. Here k is in the reciprocal axes of the conventional cell."]}, "run_times": {"relaxation_and_ground_state": ["The learned potential PET-OMat, first guess at the structure, which DFT may not use (28 atoms): 9 s on 4 vCPUs (AMD EPYC).", "r²SCAN single point, 22 runs (spin-polarised): from 7 s (28 atoms, 30 k-points) to 65 s (28 atoms, 144 k-points) on 16 vCPUs (Intel Xeon), summing to 9.9 min.", "r²SCAN relaxation, 2 runs (28 atoms, spin-polarised): 29 s (60 k-points, 9 steps) and 30 s (36 k-points, 7 steps) on 16 vCPUs (Intel Xeon).", "r²SCAN single point with band energies, 2 runs (28 atoms, 144 k-points, spin-polarised): 32 s (bands at 19 k-points) and 87 s (bands at 107 k-points) on 16 vCPUs (Intel Xeon).", "Together these used 3.5 vCPU-hours."]}}